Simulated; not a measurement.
{"fragment": "[CH3][N]1[Si]2[N]([CH3])[C]12[CH3]", "formula": "SiC4H9N2", "face": "Ru(10-11)", "about": "Part of a network of reactions for the thermal atomic layer deposition of Ru on itself. The slab was cut from the crystal at rev-vdW-DF2's lattice (a = 2.711, c = 4.276 Å), and is 6.5 Å thick, with its lowest 50% of atoms held. In rev-vdW-DF2 its surface energy is 10% above that of the lowest face that was tried, (0001). In rev-vdW-DF2's tests of this slab with Cl, CO and an adatom, a finer k-mesh than the energies' moved an energy of adsorption by up to 0.02 eV (1.0%), a wider cell (where the site was the same) by 0.008 eV (0.4%), and more held layers by 0.09 eV (4.8%), where the percentages are of those energies' mean size.", "method": "Plane-wave PAW DFT. rev-vdW-DF2 made the structures and vibrations, from starts that learned potentials proposed, and r²SCAN+rVV10, optB88-vdW and RPBE are single points on those structures. optB88-vdW is close kin to rev-vdW-DF2, so their agreement shows little, and RPBE has no dispersion, so it binds large fragments too weakly. A star marks what is adsorbed. Each fragment is alone in its cell on a clean face, where a film that grows is crowded and rough. Energies are electronic, with no zero-point energy unless they say so. The slab is Ru56, with its lowest 28 atoms held, in a cell of 0.93 nm² by 25 Å, with a dipole correction. Its k-mesh is 2×2 shifted for structures and 3×3 for energies, which are extrapolated from a Gaussian smearing of 0.2 eV. Each energy had a search for lower electronic states. rev-vdW-DF2's also tested for a magnet, and the other methods have spin only where it found one. Free molecules and solids were relaxed in rev-vdW-DF2 too, in cells and meshes of their own, and each method has one cutoff for them and the slab. Atoms count as bonded within 1.22 times the sum of their covalent radii plus 0.1 Å, and hollows of different stacking aren't told apart. Wavenumbers are with the slab held still, so by the reduced mass the stretch of a bond to one of its atoms is too low, by up to about half where that atom is much the lighter.", "search": "The learned potential PET-MAD relaxed 112 starts, which were made by docking it at random sites. It then tried 96 changes to the lowest. Another learned potential relaxed 144 more starts. DFT relaxed 6 of the proposed structures.", "known_errors": ["Against 9 binding energies of H, O and small molecules on Ru, Rh and Ir, derived from measurements, the mean absolute error was 0.33 eV (29% of the mean size) in rev-vdW-DF2, 0.49 (43%) in r²SCAN+rVV10, 0.33 (29%) in optB88-vdW and 0.29 (25%) in RPBE. In rev-vdW-DF2, all of them were too strong. RPBE's error is mostly that of NH₃ and two alkanes, which it binds too weakly or not at all. In rev-vdW-DF2, 7 differences between them of over 0.2 eV (0.61 on average) were 25% off, and 100% had the right sign. So rev-vdW-DF2 missed our pass mark (0.2 eV and 25%, with differences under 50% off and 85% right in sign). Trends between faces are barely tested. No measured case had a halogen, a precursor or a large ligand, or was on Mo or a compound.", "A random 75 early fragments were searched again, about three times as hard and from another seed. In rev-vdW-DF2 that found a state over 0.1 eV lower (3% of a mean formation energy) in 6 of them, by at most 0.8 eV. The larger ones among them had had about 50 to 65 starts on PET-MAD, where later ones have 112."], "first_starts_that_became_something_else_on_PET-MAD": {"SiN(C(CH3)(NCH3))(CH3)*": 43, "cyclo[C(CH3)N(CH3)SiN(CH3)]*": 7, "cyclo[C(CH3)(NCH3)N(CH3)Si]*": 5}, "formation_energy_eV": {"reaction": "4 CH4(g) + 2 NH3(g) + SiH4(g) → [CH3][N]1[Si]2[N]([CH3])[C]12[CH3]* + 8.5 H2(g)", "rev-vdW-DF2": 0.99, "r²SCAN+rVV10": 1.31, "optB88-vdW": 1.14, "RPBE": 3.9, "range": "2.91 eV, 159% of their mean size (0.32 eV without RPBE)", "signs": "agree"}, "in_rev-vdW-DF2": {"bonded": "N to 1 Ru (×2); Si to 4 Ru; C to 1 Ru", "bonds_to_the_slab_Å": {"N5–Ru(s)": [2.13], "Si6–Ru(s)": [2.44, 2.45, 2.54, 2.54], "N7–Ru(s)": [2.13], "C12–Ru(s)": [2.16]}, "own_bonds_Å": {"C1–N5": 1.46, "N5–Si6": 1.9, "Si6–N7": 1.9, "N7–C8": 1.46, "N5–C12": 1.48, "N7–C12": 1.48, "C12–C13": 1.51}, "bader_charge_e": -0.0, "bader_charges_e": {"C1": 0.33, "N5": -1.24, "Si6": 1.25, "N7": -1.24, "C8": 0.33, "C12": 0.4, "C13": 0.02}, "work_function_eV": {"clean": 5.2, "with_it": 3.96}, "d_band_centre_of_the_bonded_atoms_when_clean_eV": -1.38, "largest_move_of_a_slab_atom_Å": 0.11, "wavenumbers_cm-1": "93 120 128 158 209 211 243 246 259 279 296 315 330 345 384 432 539 546 647 716 776 1014 1014 1076 1085 1089 1120 1134 1148 1194 1346 1381 1386 1409 1411 1416 1422 1432 1437 2878 2881 2895 2947 2949 2998 3000 3002 3030", "poses_and_their_eV_above_it_on_the_structures_mesh": [["N to 1 Ru (×2); Si to 4 Ru; C to 1 Ru", 0.0], ["Si to 4 Ru", 0.14], ["N to 1 Ru (×2); Si to 4 Ru; C to 1 Ru", 0.53]], "structure_Å": "C1 0.00 0.00 2.77; H2 0.93 0.57 2.61; H3 -0.85 0.67 2.56; H4 -0.05 -0.33 3.83; N5 -0.08 -1.14 1.87; Si6 -1.55 -2.26 1.45; N7 -0.08 -3.38 1.87; C8 0.00 -4.52 2.77; H9 -0.84 -5.19 2.55; H10 0.93 -5.09 2.62; H11 -0.05 -4.19 3.82; C12 0.89 -2.26 1.98; C13 1.81 -2.26 3.18; H14 2.46 -3.14 3.16; H15 1.25 -2.27 4.13; H16 2.45 -1.37 3.16; Ru(s) -0.27 -0.86 -0.23; Ru(s) -0.27 -3.66 -0.23; Ru(s) -3.01 -0.87 0.05; Ru(s) -3.01 -3.64 0.05; Ru(s) 1.96 -2.26 0.10"}, "run_times": ["a search for a fragment's poses with the learned potential PET-MAD (72 atoms): 1,927 s on 16 vCPUs (Intel Xeon).", "relaxations with a learned potential, and not DFT (72 atoms): 18 s on one shared H100.", "rev-vdW-DF2 relaxation of a slab, 7 runs (56 to 72 atoms): 27 to 410 s each on 16 vCPUs (AMD EPYC, Intel Xeon).", "rev-vdW-DF2 single point on a slab, with a search for lower electronic states, 3 runs (56 to 72 atoms): 19 to 386 s each on 16 vCPUs (AMD EPYC).", "r²SCAN+rVV10 single point on a slab, with a search for lower electronic states, 2 runs (56 to 72 atoms): 107 to 213 s each on 16 vCPUs (AMD EPYC).", "optB88-vdW single point on a slab, with a search for lower electronic states, 2 runs (56 to 72 atoms): 55 to 68 s each on 16 vCPUs (AMD EPYC, Intel Xeon).", "RPBE single point on a slab, with a search for lower electronic states, 2 runs (56 to 72 atoms): 29 to 124 s each on 16 vCPUs (AMD EPYC, Intel Xeon).", "rev-vdW-DF2 force constants of an adsorbate by finite differences in the DFT code, 3 runs (72 atoms): 590 to 2,359 s each on 16 vCPUs (AMD EPYC, Intel Xeon)."]}